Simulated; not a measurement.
{"material": "amorphous SiO₂/largely crystalline HfO₂ with an oxide layer of 75% C and 25% Al", "family": "dipole layers between amorphous silica and largely crystalline hafnia", "design": {"dopant": "C", "codopant": "Al", "share": 25}, "added_cations_1e14_per_cm2": {"Al": 1.81, "C": 5.44}, "method": "Learned potentials made this structure. NEP89 quenched the two films, and PET-MAD relaxed them, and then, with every mass set to 25 u, melted the middle of the stack at 5000 K, held it at 3200 K for 4.5 ps, cooled it to 1400 K in 9 ps and then to 100 K, and relaxed it. r²SCAN at 500 eV (PAW, Γ point, dipole correction) then relaxed it for up to 12 steps, towards 0.12 eV/Å. Atoms tagged 0 stayed where the potentials put them, and those tagged 2 moved as one body. The undoped stacks' and crystalline oxides' values were calculated beforehand in the DFT code, with the same PAW files. A threshold shift is the vacuum step of a blank, which is the same stack with a layer of HfO₂, less this stack's. In trials with C alone, no chain of bonds joined the silica to the hafnia in 12 of 16 cells. The shift of such a cell is that of two separate faces with the oxide between them, and not of a bonded gate stack. About half of the carbon was free CO₂.", "check_against_measurements": "This method missed its check: for six elements, differences between mean shifts were 0.32 V off, where 0.25 was allowed and predicting no change gives 0.44. That supports a large change's direction, and not its size. The other quantities are unchecked. Measured with Al alone, in other stacks: +40 mV for each 10¹⁴/cm² (Suarez-Segovia et al., IEEE Electron Device Letters), and +0.12 V for 0.56 nm of its oxide (Zheng et al., IEEE Transactions on Electron Devices, 2022). No measured shift was compared for C.", "limits": "There is no silicon channel, gate metal or fixed charge, and the layer was put at the interface by hand. The potentials have no explicit long-range electrostatics. PET-MAD's energies favour large dipoles more than r²SCAN's do, so it probably exaggerates differences between layers. The slab's free faces can set its gap. The melt's height is fixed by an assumed volume for each oxide, which the added thickness mostly repeats.", "note": "This is one small glass. Its step scatters from glass to glass by 0.6 to 1.2 V, depending on the layer, so only the mean of many is a prediction. A state's shares are as the DFT code divides it among the atoms, and another division would give other shares.", "zero_of_the_shifts": "The blank only adds HfO₂ to HfO₂, which should shift nothing, yet its vacuum step lies 0.26 ± 0.05 V from that of the stack with no layer, for an unknown cause. So the zero of these shifts is unsure by about that much, and those from the blank were mostly more negative than the measured ones.", "threshold_shift_of_all_cells_V": {"mean": -0.354, "standard_error": 0.119, "cells": 121, "mean_from_the_stack_with_no_layer": -0.088}, "r2SCAN": {"vacuum_step_hafnia_less_silica_eV": -0.458, "slab_gap_eV": 4.19, "highest_filled_state_shares": {"O": 0.94, "Si": 0.0, "Hf": 0.05, "Al": 0.01, "C": 0.0}, "lowest_empty_state_shares": {"O": 0.4, "Si": 0.0, "Hf": 0.6, "Al": 0.0, "C": 0.0}, "threshold_shift_V": -1.043, "largest_force_left_eV_per_angstrom": 1.227, "dopants": {"Al": {"effective_coordination_number": 3.78, "oxygen_bond_angstrom": 1.752, "share_of_its_oxygens_on_Si": 0.25, "share_of_its_oxygens_on_Hf": 0.5}, "C": {"effective_coordination_number": 2.26, "oxygen_bond_angstrom": 1.201, "share_of_its_oxygens_on_Si": 0.21, "share_of_its_oxygens_on_Hf": 0.14}}, "Si_O_Si_bridges": 45, "oxygens_on_one_Si": 6, "O_O_bonds": 0}, "structure_from_the_learned_potentials": {"cell_angstrom": [10.5, 10.5, 30.0], "elements": "O Si O O O O Si O O O Si O O O Si O O Si O Si O Si O O O Si O Si Si O Si Si O O O O Si O O O O O Si O O O O O Si Si Si Si O O O O O O O O Si O O Si Si Si O O Si O Si O O Hf O Hf Hf Hf Hf O Hf O Hf Hf O O Hf O Hf O Hf O Hf O O Hf O O O Hf O Hf O O O O O O O O O O Hf O O O O O O O O O O O Hf Hf Hf O Hf O O Hf O O O O Hf O Hf O Hf O O O Al C O O O O O O C C O O O O C C O O Al O O C O", "tags": "01010000100110100100010101110100001000111101111011010101101111101001001111221122122112121211222211111221222112212122211112221221111212111222212111111111111111111111111", "positions_angstrom": [[2.121, 7.28, 5.292], [6.397, 9.369, 9.828], [10.264, 1.556, 8.027], [4.14, 2.192, 14.239], [2.691, 8.242, 7.781], [8.355, 8.876, 6.846], [4.831, 10.38, 6.176], [0.05, 10.174, 6.066], [6.1, 3.143, 9.659], [6.27, 8.581, 8.414], [0.687, 0.964, 6.803], [2.472, 8.924, 11.347], [1.593, 2.644, 9.86], [10.127, 7.461, 5.663], [1.341, 7.782, 11.392], [0.096, 8.623, 8.079], [5.405, 4.219, 6.442], [5.906, 4.721, 9.89], [1.073, 3.748, 7.632], [0.381, 2.865, 8.786], [3.674, 9.359, 5.597], [9.228, 2.975, 11.199], [3.021, 3.514, 5.769], [7.82, 8.955, 10.51], [0.8, 4.905, 5.308], [3.302, 3.269, 15.19], [9.577, 5.972, 16.08], [4.104, 1.625, 12.737], [0.868, 6.426, 5.876], [7.343, 5.373, 10.239], [1.425, 3.586, 6.056], [3.498, 0.993, 8.398], [4.831, 1.484, 5.702], [4.603, 10.494, 7.768], [6.363, 0.509, 9.829], [6.742, 6.724, 6.685], [9.913, 8.779, 6.617], [4.023, 2.496, 8.0], [3.427, 0.497, 9.954], [1.354, 4.333, 11.98], [8.43, 9.282, 13.078], [2.737, 4.49, 14.2], [6.857, 8.356, 6.928], [8.928, 4.312, 12.082], [1.656, 6.738, 12.622], [9.655, 3.452, 9.688], [4.897, 5.047, 11.176], [1.055, 6.288, 7.494], [1.62, 5.243, 13.284], [7.87, 5.47, 11.759], [1.317, 7.613, 8.384], [8.78, 8.482, 11.724], [0.813, 2.128, 5.654], [10.379, 8.496, 11.468], [2.126, 0.716, 7.546], [5.413, 2.097, 11.895], [2.688, 2.115, 12.158], [6.137, 9.443, 5.932], [7.941, 2.027, 11.199], [1.407, 7.108, 9.914], [3.759, 9.832, 11.083], [10.484, 2.17, 11.844], [5.665, 4.394, 18.955], [5.452, 5.758, 7.055], [6.432, 1.894, 10.649], [3.242, 7.932, 6.264], [4.287, 6.706, 6.448], [5.058, 8.946, 10.658], [4.372, 2.923, 6.457], [5.309, 5.519, 8.662], [1.446, 2.799, 11.471], [8.419, 6.921, 12.03], [0.359, 9.989, 20.866], [3.098, 6.685, 20.688], [2.609, 3.425, 22.687], [4.359, 4.839, 23.173], [2.687, 3.404, 20.616], [0.977, 9.373, 18.837], [4.359, 10.086, 23.186], [6.113, 5.951, 22.892], [6.2, 9.015, 20.57], [9.608, 3.421, 22.691], [0.859, 4.836, 23.173], [6.58, 6.055, 19.643], [1.31, 7.769, 20.192], [2.608, 0.699, 22.89], [9.428, 8.145, 20.708], [4.358, 8.712, 24.658], [0.874, 5.873, 18.878], [7.855, 3.463, 24.646], [9.026, 7.554, 17.553], [4.102, 4.904, 21.124], [9.61, 2.17, 24.275], [2.608, 8.673, 22.703], [4.355, 3.467, 24.644], [0.86, 10.084, 23.186], [9.536, 6.461, 19.452], [5.02, 7.285, 20.244], [7.396, 4.702, 20.921], [9.822, 1.224, 20.434], [5.734, 9.823, 18.876], [7.861, 4.837, 23.176], [0.858, 6.271, 24.704], [7.57, 7.45, 20.779], [4.359, 1.028, 24.703], [6.106, 3.426, 22.689], [6.106, 8.674, 22.703], [1.391, 5.094, 20.858], [0.982, 2.342, 20.437], [0.86, 1.026, 24.705], [0.862, 3.465, 24.644], [8.01, 2.029, 20.287], [2.609, 7.418, 24.282], [5.59, 1.972, 18.506], [7.864, 6.27, 24.706], [9.609, 0.694, 22.895], [6.111, 0.699, 22.892], [9.377, 9.033, 18.912], [7.247, 6.799, 17.962], [1.376, 9.986, 16.32], [4.39, 2.191, 20.809], [9.61, 5.949, 22.888], [9.607, 8.67, 22.701], [4.359, 6.272, 24.702], [6.331, 3.019, 20.449], [7.858, 10.084, 23.188], [6.109, 2.174, 24.273], [10.496, 0.85, 18.546], [4.34, 0.625, 19.369], [6.85, 7.404, 14.638], [4.778, 7.543, 15.665], [2.61, 2.175, 24.272], [4.482, 10.0, 21.096], [2.608, 5.951, 22.888], [2.885, 6.005, 18.91], [3.096, 2.883, 18.622], [1.307, 2.298, 17.803], [7.859, 1.025, 24.708], [9.61, 7.417, 24.282], [0.859, 8.712, 24.658], [6.111, 7.42, 24.284], [6.352, 10.378, 14.877], [7.854, 8.711, 24.66], [4.588, 6.222, 13.05], [4.712, 3.369, 17.887], [8.807, 2.961, 16.556], [1.673, 9.326, 14.124], [8.715, 8.869, 16.13], [9.756, 2.328, 16.316], [4.095, 0.022, 12.522], [4.37, 3.819, 16.259], [7.555, 1.788, 14.356], [1.528, 9.644, 15.22], [5.291, 5.552, 12.355], [6.546, 5.204, 12.72], [2.567, 0.084, 18.621], [8.031, 9.907, 21.097], [0.684, 7.611, 17.672], [6.952, 0.836, 14.618], [5.785, 7.473, 15.157], [7.865, 3.574, 16.797], [2.109, 2.479, 15.971], [8.529, 8.399, 14.534], [9.804, 7.175, 14.223], [0.375, 5.247, 14.435], [10.072, 6.152, 14.94], [0.594, 4.069, 18.084]]}, "structure_after_r2SCAN": {"cell_angstrom": [10.5, 10.5, 30.0], "elements": "O Si O O O O Si O O O Si O O O Si O O Si O Si O Si O O O Si O Si Si O Si Si O O O O Si O O O O O Si O O O O O Si Si Si Si O O O O O O O O Si O O Si Si Si O O Si O Si O O Hf O Hf Hf Hf Hf O Hf O Hf Hf O O Hf O Hf O Hf O Hf O O Hf O O O Hf O Hf O O O O O O O O O O Hf O O O O O O O O O O O Hf Hf Hf O Hf O O Hf O O O O Hf O Hf O Hf O O O Al C O O O O O O C C O O O O C C O O Al O O C O", "tags": "01010000100110100100010101110100001000111101111011010101101111101001001111221122122112121211222211111221222112212122211112221221111212111222212111111111111111111111111", "positions_angstrom": [[2.121, 7.28, 5.292], [6.544, 9.491, 9.74], [10.264, 1.556, 8.027], [4.482, 2.553, 14.061], [2.691, 8.242, 7.781], [8.355, 8.876, 6.846], [4.831, 10.38, 6.176], [0.05, 10.174, 6.066], [6.316, 3.23, 9.553], [6.27, 8.581, 8.414], [0.687, 0.964, 6.803], [2.705, 8.979, 11.273], [1.597, 2.712, 9.871], [10.127, 7.461, 5.663], [1.445, 8.008, 11.342], [0.096, 8.623, 8.079], [5.405, 4.219, 6.442], [6.062, 4.785, 9.844], [1.073, 3.748, 7.632], [0.381, 2.865, 8.786], [3.674, 9.359, 5.597], [9.283, 3.036, 11.213], [3.021, 3.514, 5.769], [8.02, 9.082, 10.28], [0.8, 4.905, 5.308], [3.77, 3.756, 14.961], [10.214, 6.541, 16.193], [4.243, 1.827, 12.651], [0.868, 6.426, 5.876], [7.49, 5.504, 10.047], [1.425, 3.586, 6.056], [3.498, 0.993, 8.398], [4.831, 1.484, 5.702], [4.603, 10.494, 7.768], [6.553, 0.62, 9.594], [6.742, 6.724, 6.685], [9.913, 8.779, 6.617], [4.023, 2.496, 8.0], [3.509, 0.597, 9.968], [1.423, 4.533, 11.962], [8.345, 9.161, 12.846], [3.126, 4.893, 13.928], [6.857, 8.356, 6.928], [8.88, 4.385, 12.021], [1.71, 6.993, 12.585], [9.667, 3.475, 9.678], [5.198, 5.087, 11.228], [1.055, 6.288, 7.494], [1.822, 5.501, 13.203], [8.124, 5.709, 11.514], [1.317, 7.613, 8.384], [9.005, 8.614, 11.479], [0.813, 2.128, 5.654], [10.605, 8.945, 11.404], [2.126, 0.716, 7.546], [5.505, 2.113, 11.678], [2.807, 2.35, 12.136], [6.137, 9.443, 5.932], [8.054, 2.011, 11.198], [1.399, 7.201, 9.93], [3.919, 9.982, 11.118], [10.574, 2.353, 11.916], [6.268, 5.279, 18.574], [5.452, 5.758, 7.055], [6.592, 1.946, 10.507], [3.242, 7.932, 6.264], [4.287, 6.706, 6.448], [5.288, 9.198, 10.726], [4.372, 2.923, 6.457], [5.309, 5.519, 8.662], [1.521, 2.982, 11.48], [9.079, 6.971, 11.436], [0.99, 10.897, 20.541], [3.635, 7.661, 20.506], [3.296, 4.377, 22.371], [5.046, 5.792, 22.856], [3.407, 4.493, 20.214], [1.516, 10.272, 18.519], [5.046, 11.039, 22.87], [6.8, 6.904, 22.576], [6.796, 10.008, 20.224], [10.295, 4.374, 22.375], [1.546, 5.789, 22.856], [6.912, 6.946, 19.493], [2.05, 8.718, 19.812], [3.296, 1.652, 22.574], [9.954, 9.061, 20.433], [5.045, 9.665, 24.342], [1.507, 6.751, 18.567], [8.542, 4.416, 24.329], [9.528, 8.29, 17.397], [4.89, 5.915, 20.826], [10.297, 3.123, 23.958], [3.295, 9.626, 22.386], [5.042, 4.42, 24.327], [1.547, 11.037, 22.87], [10.211, 7.344, 19.26], [5.475, 8.357, 20.013], [7.976, 5.653, 20.585], [10.51, 2.2, 20.22], [6.233, 10.746, 18.526], [8.548, 5.789, 22.86], [1.546, 7.224, 24.387], [8.104, 8.39, 20.391], [5.047, 1.98, 24.387], [6.793, 4.379, 22.372], [6.794, 9.627, 22.387], [1.986, 6.046, 20.688], [1.758, 3.243, 20.056], [1.547, 1.979, 24.388], [1.549, 4.418, 24.327], [8.694, 2.979, 20.098], [3.296, 8.37, 23.966], [6.311, 2.835, 18.262], [8.552, 7.223, 24.39], [10.296, 1.646, 22.579], [6.798, 1.652, 22.576], [9.941, 9.869, 18.586], [7.707, 7.658, 17.819], [1.348, 10.901, 16.105], [5.034, 3.2, 20.512], [10.297, 6.902, 22.572], [10.294, 9.623, 22.385], [5.046, 7.225, 24.386], [6.991, 3.923, 20.143], [8.545, 11.037, 22.872], [6.796, 3.127, 23.957], [10.994, 1.749, 18.337], [4.892, 1.613, 19.068], [7.034, 7.585, 14.898], [5.071, 7.563, 16.129], [3.297, 3.128, 23.956], [5.136, 11.049, 20.787], [3.295, 6.904, 22.571], [3.505, 6.582, 18.814], [3.83, 3.662, 18.315], [1.927, 3.069, 17.717], [8.546, 1.978, 24.392], [10.298, 8.37, 23.966], [1.546, 9.665, 24.342], [6.798, 8.372, 23.968], [6.251, 10.336, 15.252], [8.542, 9.664, 24.343], [4.75, 6.76, 12.665], [5.41, 4.166, 17.534], [9.15, 3.766, 16.205], [0.942, 9.966, 14.0], [9.132, 9.313, 15.754], [10.112, 3.129, 16.064], [4.117, 0.21, 12.564], [4.937, 4.39, 15.874], [7.556, 1.75, 15.17], [1.117, 10.414, 15.058], [5.534, 6.012, 12.167], [6.837, 5.988, 12.529], [3.084, 1.041, 18.281], [8.668, 10.83, 20.778], [1.268, 8.458, 17.375], [6.909, 0.794, 15.233], [6.053, 7.584, 15.551], [8.192, 4.414, 16.313], [2.586, 3.088, 15.823], [8.642, 8.498, 14.376], [9.684, 7.075, 14.065], [0.741, 5.534, 14.5], [10.373, 6.415, 14.945], [1.31, 4.91, 17.887]]}, "run_times": ["melt and quench of 2 cells with the learned potential PET-MAD, 64 runs (167 atoms): 2,160 to 5,905 s each on 4 vCPUs (AMD EPYC, Intel Xeon).", "r²SCAN relaxation, 125 runs (167 atoms): 148 to 845 s each on 16 vCPUs (AMD EPYC, Intel Xeon).", "HSE06 single point, 4 runs (167 atoms): 375 to 515 s each on 16 vCPUs (AMD EPYC)."]}